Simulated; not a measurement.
{"formula": "MgTe", "space_group": "P6_3/mmc", "property": "point defect", "of": {"defect": "Zn on Mg's site"}, "method": {"name": "HSE06 supercell at one k-point, with the atoms held where r²SCAN+rVV10 left them after a search in PBEsol, and corrected for its size", "program": "VASP 6.6.1, with our DFT code for the band gap and the permittivities, and pydefect 0.10.1 for the correction", "known_error": "This sort of defect wasn't checked systematically, but donors' levels deeper than 0.1 eV were 0.3 eV from measured ones on average, and anion vacancies' 0.5 eV."}, "notes": ["Charges from +2 to −2 were calculated, in a supercell of 48 atoms whose images lie 10.8 Å apart. There, at one mean-value k-point, away from Γ, VASP relaxed 14 defect structures with PBEsol, and then, with r²SCAN+rVV10, the best at each charge that the defect held. A relaxation stops, often at its first step in the second functional, once it is predicted to gain under 4 meV more in the first or 8 meV in the second, and that gain is counted. One that runs out of steps may have up to 50 meV left. The size correction (after Kumagai and Oba) uses a static permittivity of 16.5 to 19.9 by axis.", "An electron that might trap itself beside it wasn't sought. Only the nearest neighbours are listed, so longer bonds may be left out.", "The remaining notes are on the crystal's structure and ground state.", "The gap in r²SCAN+rVV10 is typically 20 to 30% too narrow, by our tests.", "With spin–orbit coupling a gap in r²SCAN+rVV10 is usually too narrow, so it needn't be nearer the real one than the gap without."], "caution": "The crystal's structure or ground state is in some doubt; see the notes after the results.", "values": {"host_band_gap_eV": 1.51, "stable_charges": [0], "transition_levels": []}, "structure": {"cell": {"a": 4.191, "c": 6.839}, "sites": [["Mg", "2a", 0, 0, 0], ["Te", "2c", "1/3", "2/3", 0.25]], "relaxed_in": "r²SCAN+rVV10", "starting_structure": "a calculated one from the Open Quantum Materials Database"}, "ground_state": {"method": "r²SCAN+rVV10", "program": "our DFT code", "energy_above_hull_meV_per_atom": 23, "magnetic_order": "none"}, "notes_on_the_results": {"notes": ["VASP then ran HSE06 on two of the defect's structures and on the perfect cell, with the atoms held. Those are the states that were stable in r²SCAN or might become so, and the hybrid hasn't tested any other charge. The valence-band top is the perfect cell's highest level, moved by r²SCAN's step from its k-point to the true top, and the gap of 1.5 eV is HSE06's by our DFT code. These values leave out spin–orbit coupling, which narrows the ground state's gap by 0.25 eV.", "The defect is neutral at every Fermi level, with no level found in the gap. No positive state was found to be stable in the gap. No negative state was found to be stable in the gap (though the crossing (0/−1) lies only 0.40 eV inside the conduction band).", "Counting from the valence-band top, the study from r²SCAN+rVV10's energies, in the same gap, has no level in the gap.", "At a charge of 0, it has 6 Te at 2.88 to 2.94 Å and 2 Mg at 3.40 Å, where Mg had 6 Te at 2.96 Å and 2 Mg at 3.42 Å.", "The remaining notes are on the crystal's structure and ground state.", "The crystal lies 23 meV per atom above another structure of this formula, a measured one (COD 1538744) in space group P6_3mc."]}, "run_times": {"this_property": ["Our DFT code, r²SCAN single point, 2 runs (4 atoms): 4 s (144 k-points) and 6 s (486 k-points) on 4 vCPUs (AMD EPYC).", "Our DFT code, r²SCAN single point with band energies, 3 runs (4 atoms): from 3 s (144 k-points, bands at 21 k-points) to 7 s (144 k-points, bands at 65 k-points) on 4 vCPUs (AMD EPYC), summing to 15 s.", "Our DFT code, HSE06 single point with band energies (4 atoms, 196 k-points, bands at 2 k-points): 23 s on 16 vCPUs (AMD EPYC).", "Our DFT code, r²SCAN DFPT Γ-point phonons, permittivity and Born charges with their ground state (4 atoms, 196 k-points, 600-point k-mesh for the density and further k-points of its own for the field's response): 49 s on 4 vCPUs (AMD EPYC).", "pydefect, finite-size charge corrections, 16 runs: 2 to 3 s each on 4 vCPUs, summing to 37 s.", "Its runs, timed or not, include those on the perfect crystal, and the semilocal search for the defect's structures."]}}